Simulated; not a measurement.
{"formula": "CsZnSbTe3", "space_group": "Cmcm", "property": "electric field gradients and quadrupole couplings", "method": {"name": "r²SCAN+rVV10", "program": "dft", "known_error": "In our tests on 74 crystals, 83 quadrupole couplings of various elements lay typically 10% from the measured ones, and within 25% four times in five, though small ones can be far off."}, "notes": ["The gradients are for atoms at rest. Vzz is the tensor's principal value of largest size. A coupling is the size of eQVzz/h, for the isotope's tabulated quadrupole moment Q (Stone, IAEA, INDC(NDS)-0833, 2021). A site's number counts its element's sites in the structure's order.", "Spin–orbit coupling is left out, which can move the gradients at and beside Sb and Te. In our tests it moved some heavy elements' by next to nothing, and Bi's in Bi₂Se₃ by over half."], "caution": "Some of these results are doubtful; see the notes after them.", "structure": {"cell": {"a": 4.399, "b": 16.523, "c": 11.623}, "sites": [["Cs", "4c", 0, 0.2587, 0.25], ["Zn", "4c", 0, 0.5473, 0.25], ["Sb", "4a", 0, 0, 0], ["Te", "4c", 0, 0.9495, 0.25], ["Te", "8f", 0, 0.375, 0.5511]], "relaxed_in": "r²SCAN+rVV10", "starting_structure": "a calculated one, made by putting other elements into a structure from the Materials Project or the Crystallography Open Database and relaxing it with the learned potential PET-OMat"}, "values": {"sites": {"Cs": {"Vzz_1e21_V_per_m2": 4.84, "asymmetry": 0.16, "isotope": "133Cs", "quadrupole_coupling_size_MHz": 0.402, "highest_NQR_line_MHz": 0.086}, "Zn": {"Vzz_1e21_V_per_m2": -2.4, "asymmetry": 0.3, "isotope": "67Zn", "quadrupole_coupling_size_MHz": 7.09, "highest_NQR_line_MHz": 2.09}, "Sb": {"Vzz_1e21_V_per_m2": 2.56, "asymmetry": 0.16, "Vzz_axis": "at 29° to its shortest bond (to Te)", "isotope": "121Sb", "quadrupole_coupling_size_MHz": 33.6, "highest_NQR_line_MHz": 10.0}, "Te1": {"Vzz_1e21_V_per_m2": 32.3, "asymmetry": 0.43}, "Te2": {"Vzz_1e21_V_per_m2": -6.47, "asymmetry": 0.56}}}, "ground_state": {"method": "r²SCAN+rVV10", "program": "dft", "energy_above_hull_meV_per_atom": 0, "magnetic_order": "none"}, "notes_on_the_results": {"notes": ["By Löwdin's projections, Sb's p orbital along the axis of Vzz holds 0.87 electrons, and the two across it 0.90 each on average. These counts move charge from anions to cations, so they compare only between sites with like neighbours, and to about 0.03 electron. In our tests an imbalance of under 0.2 electron followed the gradient poorly.", "At Cs, Zn, Te1 and Te2, a coarser mesh of k-points may change the gradient by up to a quarter, or by 0.04 × 10²¹ V/m² where it is small.", "The remaining notes are on the crystal's structure and ground state.", "The ground state's bands, in r²SCAN+rVV10, touch or overlap only slightly, and that functional can close a real gap."]}, "run_times": {"this_property": ["r²SCAN+rVV10 single point with electric field gradients, 2 runs (12 atoms): 21 s (240 k-points) and 25 s (450 k-points) on 16 vCPUs (Intel Xeon).", "r²SCAN+rVV10 single point (12 atoms, 240 k-points): 31 s on 16 vCPUs (Intel Xeon).", "Together these used 21 vCPU-minutes."]}}